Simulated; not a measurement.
{"formula": "La6As2SeS3", "space_group": "C2/m", "property": "optical response and colour of a metal", "method": {"name": "r²SCAN+rVV10", "program": "dft", "known_error": "In our tests on 21 metals, its reflectance near 633 nm missed the measured one by 4 percentage points in the median, but by 19 to 28 in copper, TiN and AuAl₂, and in an earlier test by 38 in VN."}, "notes": ["The spectrum is that of independent particles, without local fields or spin–orbit coupling. The free electrons' damping isn't calculated, but taken as 0.1 eV. The transitions between bands are smeared by 0.1 eV, and their lifetimes, which would smooth peaks and dips, are left out.", "A reflectance is a flat surface's at normal incidence, and the colour is that of its mirror reflection in daylight. They and ε are means over polarisations. The film is free-standing and has that mean ε, and the sunlight is AM1.5G. The sphere is far smaller than the wavelength, and a value for a range is a mean over photon energy. The dip is the lowest clear local minimum from 390 to 750 nm, and its place is only rough.", "r²SCAN+rVV10 misplaces the f levels of La, so the transitions from or to them are unreliable.", "The lowest plasmon is taken as the first energy at which ε₁ rises through zero with an ε₂ under 2, or under 5 if that zero is sharp. The strongest peak of energy loss can lie far higher."], "structure": {"cell": {"a": 18.486, "b": 4.258, "c": 8.477, "beta": 103.01}, "sites": [["La", "4i", 0.1663, 0, 0.585], ["La", "4i", 0.1697, 0, 0.0827], ["La", "4i", 0.4991, 0, 0.2587], ["As", "4i", 0.3343, 0, 0.6686], ["Se", "2a", 0, 0, 0], ["S", "2c", 0, 0, 0.5], ["S", "4i", 0.3338, 0, 0.1661]], "relaxed_in": "r²SCAN+rVV10", "starting_structure": "a calculated one from the Alexandria database"}, "values": {"unscreened_plasma_energy_of_free_electrons_eV": 3.82, "least_unscreened_plasma_energy_over_polarisations_eV": 3.66, "polarisation_of_plasmon_and_onset": "none, as they are those of the mean ε", "lowest_plasmon_eV": 1.72, "interband_onset_eV": null, "width_of_clear_window_above_plasmon_eV": 0.0, "reflectance_percent": {"450 nm": 25, "550 nm": 18, "633 nm": 8, "650 nm": 7}, "permittivity_at_633_nm": {"ε1": 2.4, "ε2": 1.5}, "dip_in_reflectance": {"wavelength_nm": 670, "reflectance_percent": 7}, "interband_ε2": {"0.5 eV": 20, "0.75 eV": 4.5, "1 eV": 1.9, "1.25 eV": 1.2, "1.5 eV": 0.91, "2 eV": 1.3, "3 eV": 4.7, "5 eV": 6.2}, "colour_CIELAB": {"L*": 48, "a*": -12, "b*": -14, "C*": 19}, "sunlight_absorbed_by_an_opaque_piece_percent": 52, "daylight_through_a_10_nm_film_percent": 74, "width_of_hyperbolic_range_eV": 0.0, "absorption_of_a_small_sphere_in_water_um2_per_um3": {"400 to 700 nm": 13, "700 to 1350 nm": 29}, "mean_interband_ε2_from_800_to_2500_nm": 3.7}, "ground_state": {"method": "r²SCAN+rVV10", "program": "dft", "energy_above_hull_meV_per_atom": 7, "magnetic_order": "none"}, "notes_on_the_results": {"notes": ["The free electrons' plasma energy is 3.82 eV (3.9 at 31° from c, 3.9 along b and 3.7 at 44° from a). With the transitions between bands, the lowest plasmon lies at 1.72 eV, where the mean ε₁ rises through zero and ε₂, with the free electrons' part, is 1.3.", "Up to 8 eV, the mean ε₂ of the transitions between bands has local peaks of 5.3 at 2.8 eV and 8.2 at 5.6 eV. It is already over 1 at 0.3 eV, the lowest energy that is looked at, so no onset is given. But it falls under 1 higher up. Counting only energies below 5 eV, it stays there longest from 1.41 eV, and that stretch ends at 1.69 eV. It is over 1 at the plasmon, so no clear window, in which it would stay under 1, opens there.", "Between 0.5 and 5 eV, a small sphere of it in water absorbs with its most prominent peak at 1.48 eV, where its cross-section for each volume is 115 μm² per μm³ and ε is −3.4 + 1.3i for the polarisation that absorbs most. The sphere's plasmon needs ε₁ near −3.5 and a small ε₂.", "From 6.91 eV to 7.16 eV, ε₁ is negative for one polarisation and positive for another. But to count as hyperbolic it has to be larger in size than ε₂ in both, and no such range is 0.05 eV wide. Within that stretch it comes nearest at 7.07 eV, where ε is −0.60 + 7.3i along b and 0.62 + 7.5i at 26° from c."]}, "run_times": {"this_property": ["r²SCAN+rVV10 single point with independent-particle optics (12 atoms, 200 k-points, 100-point k-mesh for the optics, 227 bands, k·p interpolation between the k-points): 91 s on 16 vCPUs (AMD EPYC)."]}}